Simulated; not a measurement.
{"formula": "LaPSe", "space_group": "Pnma", "property": "spin–orbit splittings at the band edges", "method": {"name": "r²SCAN with spin–orbit coupling", "program": "dft", "known_error": "In our tests on 11 semiconductors with no atom heavier than tellurium, r²SCAN's split-off energies were typically 5% under the measured ones (in Carrier and Wei, arXiv:cond-mat/0403409), while its gaps are usually too narrow, and its spin splittings have had only one test against measurement (Sakano et al., arXiv:1205.3005)."}, "notes": ["The bands, and so the gap, were made self-consistent with spin–orbit coupling, with no atom moved.", "The crystal has an inversion, which with time reversal keeps every level twofold, so no band's spins are split.", "Coordinates of k are in the reciprocal axes of the conventional cell."], "caution": "The crystal's structure or ground state is in some doubt; see the notes after the results.", "structure": {"cell": {"a": 5.864, "b": 5.751, "c": 17.632}, "sites": [["La", "4c", 0.0175, 0.25, 0.1306], ["La", "4c", 0.4815, 0.25, 0.8542], ["P", "8d", 0.1837, 0.0527, 0.5033], ["Se", "4c", 0.0157, 0.25, 0.3103], ["Se", "4c", 0.4857, 0.25, 0.6791]], "relaxed_in": "r²SCAN+rVV10", "starting_structure": "a calculated one from the Alexandria database"}, "values": {"r²SCAN_gap_without_the_coupling_eV": 0.72, "r²SCAN_gap_with_the_coupling_eV": 0.72, "valence_top_at": "near k = (0.44, 0, 0)", "conduction_bottom_at": "Γ", "valence_spin_splitting_meV": 0, "valence_spin_splitting_coefficient_α_eV_Å": 0, "conduction_spin_splitting_meV": 0, "conduction_spin_splitting_coefficient_α_eV_Å": 0}, "ground_state": {"method": "r²SCAN+rVV10", "program": "dft", "energy_above_hull_meV_per_atom": 0, "magnetic_order": "none"}, "notes_on_the_results": {"notes": ["Without the coupling, neither edge is a threefold level that lies clear of the other bands, so no split-off energy is given.", "The remaining notes are on the crystal's structure and ground state.", "At its size, the gap in r²SCAN+rVV10 is typically 20 to 40% too narrow, by our tests, and can be under half the real one."]}, "run_times": {"this_property": ["r²SCAN single point (24 atoms, 18 k-points): 18 s on 4 vCPUs (AMD EPYC).", "r²SCAN single point (24 atoms, 80 k-points): 17 s on 16 vCPUs (AMD EPYC).", "r²SCAN single point with band energies, 5 runs (24 atoms, 36 k-points): from 11 s (bands at 8 k-points) to 40 s (bands at 7 k-points) on 16 vCPUs, summing to 2.1 min.", "r²SCAN+SOC single point with band energies (24 atoms, 32 k-points, with a search for the band edges over many further k-points): 1.7 min on 16 vCPUs (AMD EPYC).", "Together these used 66 vCPU-minutes."]}}